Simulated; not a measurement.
{"formula": "LuVO4", "space_group": "I4_1/a", "property": "point defect", "of": {"defect": "V on Lu's site"}, "method": {"name": "DD-RSH-CAM supercell at one k-point, with the atoms held where r²SCAN left them after a search in PBEsol, and corrected for its size", "program": "VASP 6.6.1, with our DFT code for the band gap and the permittivities, and pydefect 0.10.1 for the correction", "known_error": "This sort of defect wasn't checked systematically, but donors' levels deeper than 0.1 eV were 0.4 eV from measured ones on average, and anion vacancies' 0.2 eV."}, "notes": ["Charges from +3 to −4 were calculated, in a supercell of 60 atoms whose images lie 9.6 Å apart. There, at one mean-value k-point, away from Γ, VASP relaxed 44 defect structures with PBEsol, and then, with r²SCAN, the best at each charge that the defect held. A relaxation stops, often at its first step in the second functional, once it is predicted to gain under 4 meV more in the first or 8 meV in the second, and that gain is counted. One that runs out of steps may have up to 50 meV left. The size correction (after Kumagai and Oba) uses a static permittivity of 12.2 to 17.7 by axis.", "The remaining notes are on the crystal's structure and ground state.", "A real form can lie above another if it is made at high pressure or temperature. DFT can also misrank two forms, as r²SCAN puts rutile above anatase, and hcp Co above bcc.", "In our tests on thirteen oxides of pentavalent V, the gap in r²SCAN was from 13% narrower than the measured one to 30% wider, and more often wider."], "caution": "Some of these results are doubtful; see the notes after them.", "structure": {"origin_choice": 2, "cell": {"a": 4.97, "c": 10.991}, "sites": [["Lu", "4a", 0, 0.25, 0.125], ["V", "4b", 0, 0.25, 0.625], ["O", "16f", 0.1502, 0.006, 0.2938]], "relaxed_in": "r²SCAN", "starting_structure": "a calculated one from the Materials Project"}, "values": {"stable_charges": null, "transition_levels": null}, "ground_state": {"method": "r²SCAN", "program": "our DFT code", "energy_above_hull_meV_per_atom": 21, "magnetic_order": "none"}, "notes_on_the_results": {"notes": ["VASP then ran DD-RSH-CAM on eight of the defect's structures and on the perfect cell, with the atoms held. Those are the states that were stable in r²SCAN or might become so, with any other spin that lay lowest in PBEsol but that neither of the two could hold, and the hybrid hasn't tested any other charge. The valence-band top is the perfect cell's highest level, moved by r²SCAN's step from its k-point to the true top, and the gap of 5.4 eV is DD-RSH-CAM's by our DFT code. DD-RSH-CAM's share of exact exchange falls from 100% at short range to 21% at long range, which is the inverse of the crystal's electronic permittivity, and is half way between at 0.3 Å. Where a band edge is made of d levels whose shell isn't full, DD-RSH-CAM's gap can be far too wide: by 1 to 3 eV in the monoxides from MnO to NiO (Liu et al., 2020, J. Phys.: Condens. Matter 32, 015502). In our tests it is 0.7 eV too wide in TiO₂, whose shell is empty, and in LiCoO₂, whose cobalt has no moment, it is 6.5 eV where HSE06 gives 4.2.", "Its levels in DD-RSH-CAM aren't settled, since not every run finished soundly.", "Counting from the valence-band top, the study from r²SCAN's energies, in HSE06's gap of 4.2 eV, has (+2/+1) at 1.46 eV; (+1/0) at 2.03 eV; (0/−1) at 3.28 eV. That puts (+2/+1) 2.72 eV, (+1/0) 2.15 eV and (0/−1) 0.90 eV below HSE06's conduction-band bottom.", "These further numbers aren't settled. By DD-RSH-CAM's own states, at +3, +2, +1, 0, −1, −2 and −4, (+3/+2) lies 0.30 eV above the valence-band top, (+2/+1) lies 0.57 eV above the valence-band top, (+1/0) lies 1.54 eV above the valence-band top and (0/−4) lies 1.63 eV below the conduction-band bottom.", "The remaining notes are on the crystal's structure and ground state.", "The crystal's relaxation began in space group C2/c with 12 atoms in the primitive cell, and ended within 0.03 Å of the higher symmetry of space group I4_1/a.", "The crystal lies 21 meV per atom above another structure of this formula, a measured one (COD 9013518) in space group I4_1/amd."]}, "run_times": {"this_property": ["Our DFT code, r²SCAN DFPT permittivity and Born charges with their ground state (12 atoms, 128 k-points, further k-points of its own for the field's response): 8 s on 16 vCPUs (AMD EPYC).", "Our DFT code, RPA@r²SCAN dielectric matrix at one q-point with its ground state (12 atoms, 9 k-points, 1,218 empty bands, 150 eV screening cutoff): 23 s on 16 vCPUs (AMD EPYC).", "Our DFT code, DD-RSH-CAM single point (12 atoms, 75 k-points): 35 s on 16 vCPUs (AMD EPYC).", "Our DFT code, DD-RSH-CAM's screened stand-in single point with band energies (12 atoms, 75 k-points, bands at 2 k-points): 51 s on 16 vCPUs (AMD EPYC).", "Our DFT code, r²SCAN single point (12 atoms, 75 k-points): 6 s on 4 vCPUs (AMD EPYC).", "Our DFT code, HSE06 single point with band energies (12 atoms, 75 k-points, bands at 2 k-points): 39 s on 16 vCPUs (AMD EPYC).", "Our DFT code, r²SCAN single point with band energies (12 atoms, 128 k-points, bands at 4 k-points): 9 s on 4 vCPUs (AMD EPYC).", "Our DFT code, r²SCAN DFPT Γ-point phonons, permittivity and Born charges with their ground state (12 atoms, 128 k-points, further k-points of its own for the field's response): 24 s on 16 vCPUs (AMD EPYC).", "pydefect, finite-size charge corrections, 50 runs: 2 to 4 s each on 4 vCPUs, summing to 2.2 min.", "Its runs, timed or not, include those on the perfect crystal, and the semilocal search for the defect's structures."]}}